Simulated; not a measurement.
{"formula": "Cs2Er2NpS6", "space_group": "C2/m", "property": "magnetic ground state among collinear orders", "method": {"name": "r²SCAN+rVV10", "program": "our DFT code", "known_error": "On compounds of Ce, Yb and the actinides in our tests, it told rightly whether a magnet has a net moment or is an antiferromagnet in 29 of 41, and gave moments to 30 of 43 that have no magnetic order."}, "notes": ["The moments are spins alone, and a site's is that within a sphere whose radius is about 0.4 of its atom's shortest bond.", "The values with spin–orbit coupling rest on a further run, with no atom moved and the spins started along c. All the others leave it out. That run, and the one without it on the same k-points, are VASP's in r²SCAN, since our DFT code can't add it with our PAW files that hold 4f electrons in the core. VASP's hold them there too. A small change in an actinide's spin doesn't show that the coupling matters little.", "Er is calculated as trivalent, with its 4f electrons held in the core, so their moment and levels are left out. Its PAW file is pslibrary's, regenerated with an added f projector that was set by agreement with VASP.", "A partly filled 5f shell has several states in r²SCAN, and a calculation can end in one that is up to 0.1 eV per atom above the lowest, with another gap and another ranking of the magnetic orders.", "The moments on neptunium are the spins alone, without the orbital moment, which opposes the spin and is usually as large or larger. The real moments on neptunium, and their order, may be quite different, or they may vanish.", "r²SCAN puts the filled 5f levels of neptunium too high and the empty ones too low, so the real gap may be much wider than r²SCAN's.", "With spin–orbit coupling a gap in r²SCAN+rVV10 is usually too narrow, so it needn't be nearer the real one than the gap without.", "The ground state's values with spin–orbit coupling are our DFT code's without it, plus the changes that VASP finds in r²SCAN, since our DFT code can't add it with our PAW files that hold 4f electrons in the core.", "The nearest spins form triangles, whose three spins can't all be opposed. So a non-collinear order, which this search leaves out, may be lower."], "caution": "Some of these results are doubtful; see the notes after them.", "structure": {"cell": {"a": 6.881, "b": 11.929, "c": 8.496, "beta": 105.98}, "sites": [["Cs", "4g", 0, 0.1682, 0], ["Er", "4h", 0, 0.3335, 0.5], ["Np", "2c", 0, 0, 0.5], ["S", "4i", 0.271, 0, 0.3223], ["S", "8j", 0.2259, 0.166, 0.6778]], "relaxed_in": "r²SCAN+rVV10", "starting_structure": "a calculated one from the Alexandria database"}, "values": {"magnetic_order_without_4f_moments": "antiferromagnetic", "kind_of_order_is_decided_in_this_method": false, "net_moment_without_4f_moments_μB_per_formula_unit": 0.0, "site_moments_without_4f_moments_μB": {"Np": [2.93, -2.93]}, "with_spin_orbit": {"sizes_of_spin_moments_without_4f_moments_μB": {"Np": 2.8}}, "without_it_on_the_same_k_points": {"sizes_of_spin_moments_without_4f_moments_μB": {"Np": 2.93}}, "list_of_orders": [{"order": "the ground state's order (spins opposed in 2/3 of the Np–Np pairs at 6.88 Å and none at 8.50 Å)", "energy_meV_per_magnetic_atom": -0.9}, {"order": "spins opposed in 2/3 of the Np–Np pairs at 6.88 Å and all at 8.50 Å", "energy_meV_per_magnetic_atom": -0.6}, {"order": "parallel spins", "energy_meV_per_magnetic_atom": 0}, {"order": "spins opposed in none of the Np–Np pairs at 6.88 Å and all at 8.50 Å", "energy_meV_per_magnetic_atom": 0.2}]}, "ground_state": {"method": "r²SCAN+rVV10", "program": "our DFT code", "energy_above_hull_meV_per_atom": 0}, "notes_on_the_results": {"notes": ["By their coarse meshes of k-points, the list's energies can be several meV off.", "The magnetic order is undecided, since the lowest states are too close to rank with confidence. One of them has a net moment of 3.0 μB per formula unit, and the values are for another. Spins are opposed in 2/3 of the Np–Np pairs at 6.88 Å and in none at 8.50 Å. The spins form alternating (110) layers, 5.8 Å apart. With its spins parallel, the net moment is 3.00 μB per formula unit, which counts the spin outside the spheres too.", "This is the lowest state found from seven collinear starts. The list's distances and energies, per Np, are from rougher runs with fewer k-points, on the structure relaxed from parallel spins. With the full k-points, and relaxed only where that promised a gain, this state lies 0.5 meV per Np below parallel spins. Relaxing this order promised next to no gain, so its structure is the one to which the parallel start relaxed. The gap depends on the order: in r²SCAN+rVV10 and on the same k-points, another state, with a net moment of 3.0 μB per formula unit, has a gap that is 0.12 eV narrower. The list leaves out the state without moments, which lies at +2300.", "The ground state's band edges weren't searched for again with spin–orbit coupling, so its gap with that may be too wide."]}}